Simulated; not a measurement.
{"formula": "Mg6Bi2AsN", "space_group": "Fm-3m", "property": "Seebeck coefficient against doping and temperature", "of": {"carriers": "electrons"}, "method": {"name": "Boltzmann equation at a constant relaxation time, on HSE06's bands with spin–orbit coupling, as our own script fitted them to its levels and r²SCAN's", "program": "The DFT code and BoltzTraP2 26.3.1", "known_error": "In our tests on 16 doped crystals with gaps under 1 eV in r²SCAN, it missed 66 measured coefficients by 20 μV/K in the median, and nine in ten by under 70."}, "notes": ["BoltzTraP2 interpolated the bands from 61 k-points that symmetry leaves distinct, and misses further points near the edges by about 1 meV.", "The undoped values hang on the gap, and the coefficient above all on the assumption that electrons and holes have the same relaxation time. At 300 K they hold only for a perfect crystal, since a real one's defects can outnumber so few carriers.", "Each mass is that of one parabolic band with as many electrons and the same conductivity or Seebeck coefficient. Those are of the electrons alone, and count the undoped crystal's own among them.", "While one sign of carrier conducts, the coefficient depends on how the relaxation time changes with energy, and not on its length. The second set of values has scattering in proportion to the density of states, which in doped crystals missed measurements by more, nearly always falling short, and sometimes had the wrong sign.", "Doping only moves the Fermi level in the static crystal's bands, which is crude at 10²¹ per cm³. Phonon drag and polarons are left out, and whether the crystal can be so doped or so heated isn't calculated.", "The remaining notes are on the crystal's structure and ground state.", "The ground state's two gaps alone don't show whether spin–orbit coupling has inverted the bands.", "Without spin–orbit coupling, the gap in r²SCAN of a compound of Pb, Bi or Po can be far wider than the real one, as it is in PbTe and Bi₂Te₃.", "With spin–orbit coupling a gap in r²SCAN is usually too narrow, unless the bands are inverted, so it needn't be nearer the real one than the gap without."], "caution": "Some of these results are doubtful; see the notes after them.", "structure": {"cell": {"a": 9.37}, "sites": [["Mg", "24e", 0.273, 0, 0], ["Bi", "8c", 0.25, 0.25, 0.25], ["As", "4a", 0, 0, 0], ["N", "4b", 0.5, 0.5, 0.5]], "relaxed_in": "r²SCAN", "starting_structure": "a calculated one from the Alexandria database"}, "values": {"net_doping_per_cm3": [1e+18, 1e+19, 1e+20, 1e+21], "seebeck_coefficient_microvolt_per_K": {"300 K": [-111, -57, -84, null], "600 K": [-231, -159, -141, null], "900 K": [-235, -260, -186, null]}, "seebeck_coefficient_with_scattering_by_density_of_states_microvolt_per_K": {"300 K": [-44, 29, -18, null], "600 K": [-119, 10, 15, null], "900 K": [-161, -45, 20, null]}, "conductivity_over_relaxation_time_1e18_per_ohm_m_s": {"300 K": [0.49, 2.2, 13, null], "600 K": [0.34, 2.0, 13, null], "900 K": [0.41, 1.7, 12, null]}, "undoped_seebeck_coefficient_microvolt_per_K": {"300 K": -416, "600 K": -192, "900 K": -152}, "undoped_seebeck_coefficient_with_scattering_by_density_of_states_microvolt_per_K": {"300 K": -618, "600 K": -290, "900 K": -189}, "undoped_conductivity_over_relaxation_time_1e18_per_ohm_m_s": {"300 K": 0.0005, "600 K": 0.052, "900 K": 0.33}, "undoped_carriers_of_each_sign_per_cm3": {"300 K": 650000000000000.0, "600 K": 1.1e+17, "900 K": 1.2e+18}, "fermi_level_above_the_conduction_band_bottom_eV": {"300 K": [0.08, 0.23, 0.4, null], "600 K": [0.02, 0.18, 0.38, null], "900 K": [-0.04, 0.11, 0.34, null]}, "conductivity_mass_in_electron_masses": {"300 K": [0.057, 0.13, 0.22, null], "600 K": [0.083, 0.14, 0.23, null], "900 K": [0.14, 0.17, 0.23, null]}, "seebeck_mass_in_electron_masses": {"300 K": [0.041, 0.09, 0.63, null], "600 K": [0.065, 0.15, 0.6, null], "900 K": [0.17, 0.26, 0.61, null]}, "highest_power_factor_over_relaxation_time_1e10_W_per_m_K2_s": {"300 K": 9.4, "600 K": 29, "900 K": 56}, "doping_at_that_power_factor_per_cm3": {"300 K": 1e+20, "600 K": 3e+20, "900 K": 3e+20}, "seebeck_coefficient_at_that_power_factor_microvolt_per_K": {"300 K": -73, "600 K": -100, "900 K": -122}, "with_a_coefficient_of_at_least_100_microvolt_per_K": {"highest_power_factor_over_relaxation_time_1e10_W_per_m_K2_s": {"300 K": 0.62}, "doping_at_that_power_factor_per_cm3": {"300 K": 6e+17}, "seebeck_coefficient_at_that_power_factor_microvolt_per_K": {"300 K": -136}}, "gap_of_these_bands_eV": 0.39}, "ground_state": {"method": "r²SCAN", "program": "dft", "energy_above_hull_meV_per_atom": 65, "magnetic_order": "none"}, "notes_on_the_results": {"notes": ["The bands are r²SCAN's, corrected by a fit to HSE06's own levels at 41 k-points. Near the edges the fit misses a point that is left out of it by about 1 meV, on average.", "The bands have a gap of 0.39 eV, against a gap of 0.33 eV in r²SCAN with spin–orbit coupling. HSE06 was made self-consistent on a thin k-mesh, which can widen a narrow gap by about 0.05 eV.", "Within 0.3 eV of their bottom, the conduction bands have minima at Γ (one valley).", "The undoped crystal's own electrons and holes change the coefficient by 10 μV/K or more up to 10¹⁸ per cm³ at 900 K, and the second set's often at heavier doping and lower temperature too. Those values hang on the gap, and on giving electrons and holes the same relaxation time.", "A null Seebeck coefficient at one doping is where the Fermi level would lie over 0.5 eV beyond the gap, which wasn't calculated.", "The highest power factor is sought among the dopings of 10¹⁷ to 10²¹ per cm³ that give the coefficient the carriers' own sign, and leave the Fermi level within 0.5 eV of the gap. At 900 K it is still rising at one of those limits. At 300 K its coefficient is under 100 μV/K in size, so the carriers' own conduction of heat would leave a poor thermoelectric."]}, "run_times": {"this_property": ["r²SCAN+SOC single point with band energies, 4 runs (10 atoms, 5×5×5 k-mesh): from 4 s (bands at 13 k-points) to 18 s (bands at 16 k-points) on 16 vCPUs, summing to 43 s.", "r²SCAN+SOC single point with band energies, 3 runs (10 atoms, 5×5×5 k-mesh): from 19 s (bands at 3 k-points) to 25 s (bands at 4 k-points) on 4 vCPUs (Intel Xeon), summing to 65 s.", "Gaussian-process model of a hybrid's correction to the bands, 3 runs: 1 s each on 4 vCPUs (Intel Xeon), summing to 3 s.", "HSE06+SOC single point with band energies, 2 runs (10 atoms, 16 k-points, light settings): 42 s (bands at 17 k-points) and 44 s (bands at 21 k-points) on 16 vCPUs (AMD EPYC).", "BoltzTraP2, band interpolation and Boltzmann transport (10 atoms, 6 bands, 61 irreducible k-points): 4 s on 4 vCPUs (Intel Xeon).", "BoltzTraP2, band interpolation and search for valleys (10 atoms, 6 bands, 61 irreducible k-points): 7 s on 4 vCPUs (Intel Xeon).", "Together these used 40 vCPU-minutes."]}}